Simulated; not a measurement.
{"formula": "SmCrS3", "space_group": "Pnma", "property": "magnetic ordering temperature, exchange couplings and magnons", "method": {"name": "r²SCAN fit to collinear orders' energies, with a classical Monte Carlo", "program": "Our DFT code and UppASD 6.0.2", "known_error": "On insulators in our tests, it came within a quarter of the measured ordering temperature for 8 of 17, and was mostly too high."}, "notes": ["The couplings are from the energies of collinear orders, with the relaxed crystal held. 19 runs were made, in cells of up to 60 atoms. The k-meshes have 60 to 180 points.", "The magnons are from linear spin-wave theory without anisotropy.", "The Curie–Weiss temperature is much rougher than an ordering temperature, and can have the wrong sign where couplings compete.", "A coupling's neighbours are the number of such pairs that an atom of its first site has, on average.", "With the same couplings, quantum spins S would have mean-field and Curie–Weiss temperatures (S + 1)/S times as large as these classical ones.", "For Cr, Mn, Fe and Ni, r²SCAN's couplings are about 1.2 to 2.2 times too strong (judging by Alaei et al., arXiv:2504.15764). Classical spins order too low, which partly hides that in the temperature.", "The remaining notes are on the crystal's structure and ground state.", "The measured crystal that matches it was made under high pressure, and may be only metastable at normal pressure.", "Sm is calculated as trivalent, with its 4f electrons held in the core, so their moment and levels are left out. Its PAW file is pslibrary's, regenerated with an added f projector that was set by agreement with VASP.", "Sm's empty 4f level may really lie below the conduction band, and narrow the gap.", "r²SCAN can choose the wrong magnetic order, or give one to a crystal that really has none."], "caution": "The crystal's structure or ground state is in some doubt; see the notes after the results.", "values": {"neel_temperature_without_4f_moments_K": 129, "mean_field_temperature_without_4f_moments_K": 251, "curie_weiss_temperature_without_4f_moments_K": -60, "model_keeps_the_order": true, "magnon_bandwidth_meV": 61, "fastest_magnon_speed_km_per_s": 12, "slowest_magnon_speed_km_per_s": 7.5, "mean_spins_with_what_they_induce_μB": {"Cr": 3.0}, "chief_couplings": [{"pair": "Cr–Cr", "distance_Å": 3.31, "neighbours": 2, "spins": "opposed", "J_meV": -18.1}, {"pair": "Cr–Cr", "distance_Å": 3.75, "neighbours": 2, "spins": "parallel", "J_meV": 11.8}, {"pair": "Cr–Cr", "distance_Å": 5.77, "neighbours": 2, "spins": "opposed", "J_meV": -0.35}, {"pair": "Cr–Cr", "distance_Å": 6.45, "neighbours": 2, "spins": "opposed", "J_meV": -0.31}, {"pair": "Cr–Cr", "distance_Å": 6.94, "neighbours": 4, "spins": "parallel", "J_meV": 1.0}, {"pair": "Cr–Cr", "distance_Å": 7.46, "neighbours": 4, "spins": "opposed", "J_meV": -0.7}, {"pair": "Cr–Cr", "distance_Å": 7.5, "neighbours": 2, "spins": "parallel", "J_meV": -1.3}]}, "structure": {"cell": {"a": 7.668, "b": 3.749, "c": 13.037}, "sites": [["Sm", "4c", 0.0908, 0.25, 0.1712], ["Cr", "4c", 0.345, 0.25, 0.949], ["S", "4c", 0.1943, 0.25, 0.7894], ["S", "4c", 0.3394, 0.25, 0.5058], ["S", "4c", 0.4833, 0.25, 0.1113]], "relaxed_in": "r²SCAN", "starting_structure": "a calculated one from the Materials Project"}, "ground_state": {"method": "r²SCAN", "program": "our DFT code", "energy_above_hull_meV_per_atom": 0, "magnetic_order_without_4f_moments": "antiferromagnetic"}, "notes_on_the_results": {"notes": ["They are fitted to E = −Σ J e·e over pairs of unit vectors, so a positive J favours parallel spins. There are 8 couplings, out to 7.5 Å, which take in those of longer bonds. Of the couplings, 1 is too small to tell from none, and taken as none. The fit misses the energies by 0.24 meV per spin, where those energies span 47 meV per spin. The 4f spins of Sm are left out, since those electrons are held in the core. So these results are for the other spins alone. In the real crystal the 4f spins couple to those, which can change the order, its temperature and its magnons, most where the other spins' own couplings are weak.", "All of one atom's couplings add up to: Cr +64.9 meV. In such a sum each counts as positive where it favours this order. In the model, parallel spins lie 40 meV per spin above this order, with the structure held.", "In the model this order is stable against every small turn, so no spiral, canting or other order lies lower.", "The remaining notes are on the crystal's structure and ground state.", "Against the structure on which the magnetic orders were first compared, the lowest one's relaxation strains the crystal by up to 1.6% and shifts atoms by up to 0.07 Å.", "Without a U, the gap in r²SCAN of a compound with moments on an open d shell can be several times too narrow."]}, "run_times": {"this_property": ["Our DFT code, r²SCAN single point, 19 runs (spin-polarised): from 17 s (20 atoms, 180 k-points) to 11 min (60 atoms, 60 k-points) on 16 vCPUs (Intel Xeon), summing to 57 min.", "UppASD, classical Heisenberg Monte Carlo temperature scan with the model's ground state and spin waves (4 spins and 36 couplings per cell, supercells of some thousands of spins): 30 s on 16 vCPUs (AMD EPYC).", "Together these used 15 vCPU-hours."]}}